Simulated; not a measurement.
{"formula": "Na2OsBr6", "space_group": "P2_1/c", "property": "magnetic ordering temperature, exchange couplings and magnons", "method": {"name": "r²SCAN+rVV10 fit to collinear orders' energies, with a classical Monte Carlo", "program": "The DFT code and UppASD 6.0.2", "known_error": "On insulators in our tests, it came within a quarter of the measured ordering temperature for 8 of 17, and was mostly too high."}, "notes": ["The couplings are from the energies of collinear orders, with the relaxed crystal held. 13 runs were made, in cells of up to 36 atoms. The k-meshes have 24 to 40 points.", "The Curie–Weiss temperature is much rougher than an ordering temperature, and can have the wrong sign where couplings compete.", "A coupling's neighbours are the number of such pairs that an atom of its first site has, on average.", "With the same couplings, quantum spins S would have mean-field and Curie–Weiss temperatures (S + 1)/S times as large as these classical ones.", "The values leave out spin–orbit coupling.", "The remaining notes are on the crystal's structure and ground state.", "Without a U, the gap in r²SCAN+rVV10 of a compound with moments on an open d shell can be several times too narrow.", "The magnetic orders were compared without spin–orbit coupling, which is strong on Os, and can change which is lowest.", "r²SCAN+rVV10 can choose the wrong magnetic order, or give one to a crystal that really has none."], "caution": "Some of these results are doubtful; see the notes after them.", "structure": {"cell": {"a": 6.8, "b": 7.118, "c": 11.806, "beta": 122.62}, "sites": [["Na", "4e", 0.3045, 0.1004, 0.7681], ["Os", "2a", 0, 0, 0], ["Br", "4e", 0.1163, 0.0207, 0.2399], ["Br", "4e", 0.2227, 0.7039, 0.0506], ["Br", "4e", 0.3551, 0.1879, 0.0571]], "relaxed_in": "r²SCAN+rVV10", "starting_structure": "a calculated one from the Alexandria database"}, "values": {"neel_temperature_K": 11, "mean_field_temperature_K": 28, "curie_weiss_temperature_K": -2.4, "model_keeps_the_order": true, "magnon_bandwidth_meV": 13, "fastest_magnon_speed_km_per_s": 4.5, "mean_spins_with_what_they_induce_μB": {"Os": 2.0}, "chief_couplings": [{"pair": "Os–Os", "distance_Å": 6.8, "neighbours": 2, "spins": "parallel", "J_meV": 1.59}, {"pair": "Os–Os", "distance_Å": 6.89, "neighbours": 4, "spins": "half opposed", "J_meV": -0.87}, {"pair": "Os–Os", "distance_Å": 7.11, "neighbours": 2, "spins": "opposed", "J_meV": -1.99}, {"pair": "Os–Os", "distance_Å": 7.11, "neighbours": 4, "spins": "half opposed", "J_meV": 0.92}]}, "ground_state": {"method": "r²SCAN+rVV10", "program": "dft", "energy_above_hull_meV_per_atom": 7, "magnetic_order": "antiferromagnetic"}, "notes_on_the_results": {"notes": ["They are fitted to E = −Σ J e·e over pairs of unit vectors, so a positive J favours parallel spins. There are 4 couplings, out to 7.1 Å, which take in those of longer bonds. The fit misses the energies by 0.10 meV per spin, where those energies span 11 meV per spin.", "All of one atom's couplings add up to: Os +7.16 meV. In such a sum each counts as positive where it favours this order. In the model, parallel spins lie 3.9 meV per spin above this order, with the structure held.", "In the model this order is stable against every small turn, so no spiral, canting or other order lies lower.", "In one direction its order has next to no stiffness, since its layers or chains are hardly coupled or since couplings cancel, and a lone layer or chain of such spins never quite orders. So the Monte Carlo's figure is only an estimate: the temperature at which the order spreads across the finite sample that was simulated, or across one of its layers. Whether and where the real crystal orders would depend on its anisotropy and on quantum fluctuations, which are left out. Couplings that oppose this order cancel 33% of those that favour it. The Monte Carlo's figure is sensitive to errors in that share.", "The magnons are from linear spin-wave theory without anisotropy. The lowest branch's long waves travel at up to 3.6 km/s. Another branch, with little or no gap, reaches 4.5 km/s, by the same theory in our own scripts. The second is taken as the magnons' speed.", "The remaining notes are on the crystal's structure and ground state.", "By the formula's charges, its Os has four 5d electrons, and in an octahedron spin–orbit coupling usually leaves such an ion with no moment (J = 0). So the real crystal may well have no moments on Os, and no order of them. In our tests K₂OsBr₆ and Ba₂YIrO₆ kept their moments even with the coupling, though both are really non-magnetic (Warzanowski et al., doi:10.1103/PhysRevB.108.125120, 2023; and Hammerath et al., arXiv:1707.06027, 2017)."]}, "run_times": {"this_property": ["r²SCAN+rVV10 single point, 13 runs (spin-polarised): from 22 s (18 atoms, 40 k-points) to 57 s (36 atoms, 24 k-points) on 16 vCPUs (Intel Xeon), summing to 8.5 min.", "UppASD, classical Heisenberg Monte Carlo temperature scan with the model's ground state and spin waves (4 spins and 24 couplings per cell, supercells of some thousands of spins): 24 s on 16 vCPUs (AMD EPYC).", "Together these used 2.4 vCPU-hours."]}}